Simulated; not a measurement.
{"formula": "FeAlSi", "space_group": "I4mm", "property": "magnetic ground state among collinear orders", "method": {"name": "r²SCAN", "program": "dft", "known_error": "On metals of V to Ni other than oxides and halides in our tests, it told rightly whether a magnet has a net moment or is an antiferromagnet in 82 of 96, made strong magnets' net moments 14% too large on average, and gave moments to 13 of 22 that have no magnetic order. Its competing phases and elements may have used one too. Put on one zero, their energies agreed within 0.13 meV per atom in nine of ten, but about one magnetic run in fifty ended in another state."}, "notes": ["The moments are spins alone, and a site's is that within a sphere whose radius is about 0.4 of its atom's shortest bond.", "r²SCAN puts the magnetic metals Cr, Fe and Co too low in energy beside many of their compounds, so one that has been made can seem unstable, most of all where that element is among its competing phases.", "r²SCAN can give a metal moments that are too large, or that the real one lacks, and can choose the wrong order."], "caution": "Some of these results are doubtful; see the notes after them.", "structure": {"cell": {"a": 3.051, "c": 7.784}, "sites": [["Fe", "2a", 0, 0, 0], ["Al", "2a", 0, 0, 0.3273], ["Si", "2a", 0, 0, 0.6426]], "relaxed_in": "r²SCAN", "starting_structure": "a calculated one from the Alexandria database"}, "values": {"magnetic_order": "antiferromagnetic", "kind_of_order_is_decided_in_this_method": false, "net_moment_μB_per_formula_unit": 0.0, "site_moments_μB": {"Fe": [1.31, -1.31]}, "list_of_orders": [{"order": "the ground state's order (spins opposed in none of the Fe–Fe pairs at 3.05 Å and all at 4.44 Å)", "energy_meV_per_magnetic_atom": -6.0}, {"order": "spins opposed in none of the Fe–Fe pairs at 3.05 Å and half at 4.44 Å", "energy_meV_per_magnetic_atom": -5.1}, {"order": "parallel spins", "energy_meV_per_magnetic_atom": 0}, {"order": "spins opposed in 1/4 of the Fe–Fe pairs at 3.05 Å and 1/4 at 4.44 Å", "energy_meV_per_magnetic_atom": 69}, {"order": "spins opposed in all of the Fe–Fe pairs at 3.05 Å and half at 4.44 Å (0.7 μB on Fe)", "energy_meV_per_magnetic_atom": 254}]}, "ground_state": {"method": "r²SCAN", "program": "dft", "energy_above_hull_meV_per_atom": 39}, "notes_on_the_results": {"notes": ["By their coarse meshes of k-points, the list's energies can be several meV off.", "The magnetic order is undecided, since the lowest states are too close to rank with confidence. One of them has a net moment of 1.0 μB per formula unit, and the values are for another. Spins are parallel out to 4.31 Å, and opposed in all of the Fe–Fe pairs at 4.45 Å and in none at 6.10 Å. The spins form alternating (001) layers, 3.9 Å apart.", "This is the lowest state found from 13 collinear starts. The list's distances and energies, per Fe, are from rougher runs with fewer k-points, on the structure relaxed from parallel spins. With the two compared states relaxed and with the full k-points, this state lies 3.9 meV per Fe below parallel spins. The list leaves out further states, from +102 up."]}}